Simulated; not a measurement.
{"formula": "La13Gd3O24", "space_group": "C2", "property": "lattice thermal conductivity", "of": {"temperature_K": 300}, "method": {"name": "the phonons' Boltzmann equation with three-phonon, four-phonon and isotope scattering but none by spins, and wave-like tunnelling between branches, on forces from r²SCAN", "program": "The DFT code, phono3py 4.13 and FourPhonon 1.3, with our own scripts for the force constants", "known_error": "In our test of r²SCAN near 300 K on 44 crystals that are bonded in three dimensions, it lay typically 13% above single crystals' measured values and 50% above polycrystals', and one in ten was off by a factor of 2. None of those was a metal or a magnet, or held hydrogen."}, "notes": ["La and Gd are ordered here on sites with like surroundings, over which a real sample may mix them at random. The conductivity is the ordered model's. Scattering by disorder is left out, so the disordered alloy's may be several times lower, above all where it mixes unlike masses.", "The conductivity is a mean over directions, for the perfect lattice as it is at 0 K, whether or not that survives to this temperature.", "The force constants were fitted to the forces in 142 randomly displaced supercells, with Born charges found by perturbation theory with PBEsol, on the crystal as relaxed in that.", "The forces are those of the ferrimagnetic state that was calculated, at 0 K. Heat that the spins carry is left out, and so is their scattering of phonons. That scattering would lower the lattice's part, above all where the spins are disordered. In our test at 300 K, MnF₂, MnO and MnTe, and NiO and Fe₂O₃ with a U, came out at 0.7 to 1.4 times their measured conductivities, but Cr₂O₃ at 3.4 times.", "The strongest bonds set the cubic forces' share, which says little of a loosely held atom.", "The carriers' medians are weighted by the heat that each mode carries, and that of the free path needn't be the product of the other two. These medians follow whichever modes still carry the heat, so more scattering can raise them.", "Branches are counted from the lowest at each wavevector.", "The phonons' mesh has 150 wavevectors, and a listed mode's share of the heat is that of all its equivalent wavevectors together. The modes nearest Γ also stand for the longer waves that the mesh misses, so their shares, and those of the lowest frequencies, depend on the mesh.", "Tunnelling between branches is in the conductivity, and is left out of the shares of the heat and of the medians.", "An element's sites are numbered in the order in which the structure lists them.", "The heat capacity and the diffusivity too are the vibrations' alone.", "Wavevectors q are in the reciprocal axes of the conventional cell.", "The remaining notes are on the crystal's structure and ground state.", "The gap in r²SCAN is typically 20 to 30% too narrow, by our tests.", "r²SCAN can choose the wrong magnetic order, or give one to a crystal that really has none."], "caution": "The crystal's structure or ground state is in some doubt; see the notes after the results.", "values": {"conductivity_W_per_m_K": 6.0, "conductivity_by_axis_W_per_m_K": {"a": 5.8, "b": 6.0, "c": 6.0}, "principal_conductivities_W_per_m_K": [5.8, 6.0, 6.2], "isotopically_pure_conductivity_W_per_m_K": 6.0, "conductivity_in_100_nm_grains_W_per_m_K": 3.4, "conductivity_by_axis_within_one_100_nm_grain_W_per_m_K": {"a": 3.3, "b": 3.5, "c": 3.5}, "frequency_below_which_heat_is_carried_in_100_nm_grains_cm-1": {"50%": 56, "90%": 124}, "percent_of_heat_by_the_lowest_three_branches_in_100_nm_grains": 60, "lattice_thermal_diffusivity_mm2_per_s": 3.0, "isochoric_heat_capacity_MJ_per_m3_K": 2.0, "heat_carriers": {"median_free_path_nm": 93, "median_speed_km_per_s": 2.6, "median_lifetime_ps": 25, "percent_of_heat_capacity_that_carries_half_the_heat": 0.53}, "frequency_below_which_heat_is_carried_cm-1": {"50%": 46, "90%": 96}, "percent_of_heat_by_frequency_cm-1": {"0 to 20": 8, "20 to 40": 34, "40 to 60": 28, "60 to 80": 16, "80 to 100": 5, "100 to 120": 3, "120 to 140": 2, "over 140": 4}, "percent_of_heat_by_branch": {"1": 28, "2": 24, "3": 24, "4": 3, "5": 2, "6": 2, "7 to 120": 17}, "modes_that_carry_the_most_heat": [{"branch": 3, "at": "q = (0, 1/5, 0)", "equivalent_wavevectors": 2, "frequency_cm-1": 31, "speed_km_per_s": 5.2, "lifetime_ps": 69, "percent_of_heat": 3.8}, {"branch": 3, "at": "q = (1/3, 0, −2/15)", "equivalent_wavevectors": 2, "frequency_cm-1": 38, "speed_km_per_s": 5.2, "lifetime_ps": 43, "percent_of_heat": 3.0}, {"branch": 3, "at": "q = (1/3, 1/5, −2/15)", "equivalent_wavevectors": 4, "frequency_cm-1": 50, "speed_km_per_s": 5.2, "lifetime_ps": 24, "percent_of_heat": 2.8}, {"branch": 3, "at": "q = (0, 0, 1/5)", "equivalent_wavevectors": 2, "frequency_cm-1": 45, "speed_km_per_s": 5.2, "lifetime_ps": 31, "percent_of_heat": 2.6}, {"branch": 3, "at": "q = (0, 1/5, 1/5)", "equivalent_wavevectors": 4, "frequency_cm-1": 56, "speed_km_per_s": 5.2, "lifetime_ps": 20, "percent_of_heat": 2.5}, {"branch": 1, "at": "q = (1/3, 0, −2/15)", "equivalent_wavevectors": 2, "frequency_cm-1": 17, "speed_km_per_s": 2.5, "lifetime_ps": 150, "percent_of_heat": 2.4}, {"branch": 3, "at": "q = (1/3, 0, −1/3)", "equivalent_wavevectors": 2, "frequency_cm-1": 51, "speed_km_per_s": 5.1, "lifetime_ps": 32, "percent_of_heat": 2.2}, {"branch": 1, "at": "q = (1/3, 1/5, −2/15)", "equivalent_wavevectors": 4, "frequency_cm-1": 23, "speed_km_per_s": 2.4, "lifetime_ps": 88, "percent_of_heat": 2.2}], "heat_capacity_weighted_anharmonic_linewidth_percent_of_frequency": 2.3, "cubic_forces_at_classical_thermal_displacements_percent_of_harmonic": 15, "four_phonon_percent_of_heat_carrying_phonons_scattering": 3, "tunnelling_percent_of_conductivity": 10}, "structure": {"cell": {"a": 15.914, "b": 11.255, "c": 11.277, "beta": 134.92}, "sites": [["La", "2a", 0, 0, 0], ["La", "2a", 0, 0.4972, 0], ["La", "2b", 0, 0.0515, 0.5], ["La", "4c", 0.0045, 0.7734, 0.7559], ["La", "4c", 0.0058, 0.2796, 0.7512], ["La", "4c", 0.2204, 0.5272, 0.4723], ["La", "4c", 0.2484, 0.2778, 0.7216], ["La", "4c", 0.2492, 0.7745, 0.779], ["Gd", "2b", 0, 0.5575, 0.5], ["Gd", "4c", 0.2199, 0.0256, 0.9707], ["O", "4c", 0.0974, 0.4093, 0.4926], ["O", "4c", 0.1025, 0.6477, 0.2123], ["O", "4c", 0.1031, 0.1473, 0.9883], ["O", "4c", 0.1031, 0.9046, 0.7172], ["O", "4c", 0.1271, 0.1387, 0.4789], ["O", "4c", 0.1279, 0.9152, 0.276], ["O", "4c", 0.1305, 0.6265, 0.7777], ["O", "4c", 0.1327, 0.6741, 0.5146], ["O", "4c", 0.1338, 0.4204, 0.983], ["O", "4c", 0.1382, 0.3761, 0.2618], ["O", "4c", 0.1443, 0.8831, 0.02], ["O", "4c", 0.1459, 0.1674, 0.7699]], "relaxed_in": "r²SCAN", "starting_structure": "a guess, made by putting other elements into another crystal's structure, and relaxing or resizing it with learned potentials"}, "ground_state": {"method": "r²SCAN", "program": "dft", "energy_above_hull_meV_per_atom": 10, "magnetic_order": "ferrimagnetic", "kind_of_order_is_decided_in_this_method": false}, "notes_on_the_results": {"notes": ["The direction of the lowest principal value lies along a.", "The conductivity would be 3% higher without four-phonon scattering, and unchanged in the relaxation-time approximation.", "Our own correction for the longest sound waves, which phono3py's mesh samples poorly, gives 16% of the conductivity.", "The grains' walls are taken to scatter every phonon. The conductivity in grains includes 0.60 W/(m K) of tunnelling, which was calculated again with the walls' scattering added to the modes' widths. The values by axis within one grain include tunnelling.", "Tunnelling isn't calculated again for the mean values without four-phonon scattering and with one isotope of each element, but is held at 0.59 W/(m K).", "By the fitted force constants, the lowest optical mode at Γ is 74 cm⁻¹, with 90% of its kinetic energy on La (39% on La5 and 31% on La4); and the lowest mode of the waves that double the cell, at q = (0, 0, 1/2), is 46 cm⁻¹, moving the atoms mostly along a, with 68% of its kinetic energy on La (14% on La5 and 13% on La8), 20% on Gd (20% on Gd2) and 11% on O. A mode can be low because its atoms are heavy, so these shares needn't show which atom is held most loosely.", "A separate calculation of its harmonic spectrum, by frozen waves, found no imaginary mode at its own wavevectors.", "The remaining notes are on the crystal's structure and ground state.", "The magnetic order is undecided, since the lowest states are too close to rank with confidence."]}, "run_times": {"this_property": ["Drawing of randomly displaced supercells: 11 s on 4 vCPUs (AMD EPYC).", "r²SCAN single point, 146 runs (spin-polarised): from 46 s (120 atoms, 2 k-points) to 6.3 min (200 atoms, 4 k-points) on 16 vCPUs, summing to 5.2 h.", "PBEsol single point, 2 runs (40 atoms, spin-polarised): 19 s (16 k-points) and 56 s (4×4×4 k-mesh) on 16 vCPUs (AMD EPYC).", "PBEsol relaxation (40 atoms, 16 k-points, spin-polarised, 5 steps): 24 s on 16 vCPUs (AMD EPYC).", "PBEsol single point with band energies, 2 runs (40 atoms, 4×4×4 k-mesh, spin-polarised): 72 s (bands at 10 k-points) and 2.2 min (bands at 54 k-points) on 16 vCPUs (AMD EPYC).", "PBEsol DFPT permittivity and Born charges with their ground state (40 atoms, 16 k-points, further k-points of its own for the field's response, spin-polarised): 2.1 min on 16 vCPUs (AMD EPYC).", "phono3py and FourPhonon, phonon Boltzmann transport with three-phonon scattering and randomly sampled four-phonon processes, after a fit of force constants to given forces (40 atoms, 150 three-phonon q-points): 74 min on 16 vCPUs (Intel Xeon).", "Together these used 105 vCPU-hours."]}}